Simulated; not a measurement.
{"formula": "WOF4", "space_group": "P-1", "property": "the formation energy and the cohesive energy", "method": {"name": "the RPA on formation and cohesion, starting from the crystal as relaxed in r²SCAN+rVV10", "program": "VASP 6.6.1", "as_run": ["VASP calculated the energy by the RPA, with exact exchange, on r²SCAN's orbitals, for the structure that r²SCAN+rVV10 relaxed, and moved no atom."], "by_quantity": ["formation energy, cohesive energy: RPA"], "in_general": "Exact exchange plus correlation in the random-phase approximation (RPA), on r²SCAN's orbitals, for the relaxed crystal, its elements and most free atoms, without vibrations. It takes metals and magnets. In our tests it missed 41 measured formation enthalpies by 0.05 eV per atom on average, and r²SCAN by 0.07. Twelve light insulators' cohesive energies were 0.1 to 0.4 eV per atom below the measurements in Goldzak et al. (2022). VASP gives the exchange and correlation energies. In a second check, our DFT code repeats them for the crystal and most elements, but no free atom. Our own scripts combine and extrapolate runs with several cutoffs, k-meshes, boxes and frozen cores.", "caveats": ["The error is judged from the changes with the k-mesh and from tests against a second program. The cohesive energy's error also has an allowance for the free atoms, which is largest, and partly a guess, for an open d shell. Both errors leave out the RPA's own error.", "The RPA's orbitals, r²SCAN's and not PBEsol's, were chosen here partly because they matched measured energies and volumes slightly better, in tests that may have included this crystal.", "The real crystal has rings of four W joined through F, with O and F mixed on outer sites. This is an ordered model of it, in P-1."]}, "notes": ["VASP calculated the energy by the RPA, with exact exchange, on r²SCAN's orbitals, for the structure that r²SCAN+rVV10 relaxed, and moved no atom.", "The error is judged from the changes with the k-mesh and from tests against a second program. The cohesive energy's error also has an allowance for the free atoms, which is largest, and partly a guess, for an open d shell. Both errors leave out the RPA's own error. The calculations went as far as 12 k-points for WOF₄, with reduced cutoffs on the finest mesh."], "structure": {"cell": {"a": 4.915, "b": 8.484, "c": 8.504, "alpha": 112.67, "beta": 94.3, "gamma": 94.47}, "sites": [["W", "2i", 0.0206, 0.1965, 0.2748], ["W", "2i", 0.2715, 0.72, 0.2447], ["O", "2i", 0.1347, 0.1704, 0.0871], ["O", "2i", 0.3781, 0.5303, 0.2196], ["F", "2i", 0.0921, 0.3473, 0.8488], ["F", "2i", 0.116, 0.5957, 0.6694], ["F", "2i", 0.1287, 0.7762, 0.4632], ["F", "2i", 0.1156, 0.9858, 0.2907], ["F", "2i", 0.3313, 0.303, 0.4267], ["F", "2i", 0.3322, 0.9144, 0.7938], ["F", "2i", 0.3569, 0.7406, 0.0469], ["F", "2i", 0.4251, 0.1291, 0.6322]], "relaxed_in": "r²SCAN+rVV10", "starting_structure": "a guess, made by exchanging O and F in an entry of the Crystallography Open Database"}, "values": {"formation_energy_by_the_RPA_in_eV_per_atom": -2.55, "cohesive_energy_by_the_RPA_in_eV_per_atom": 4.85}, "notes_on_the_results": {"notes": ["Formation energy by the RPA: −2.55 ± 0.03 eV per atom, from bcc W (space group Im-3m), O₂ molecules and F₂ molecules, whose energies were found beforehand. Solid W is as r²SCAN+rVV10 relaxed it.", "r²SCAN+rVV10 itself gives a formation energy of −2.787 eV per atom.", "Cohesive energy by the RPA: 4.85 ± 0.05 eV per atom, from free atoms, without zero-point motion. For comparison, it gives 8.43 for bcc W, 2.46 for O₂ molecules and 0.72 for F₂ molecules, in eV per atom.", "r²SCAN+rVV10 itself gives a cohesive energy of 5.25 eV per atom. On the same structure as the RPA, exact exchange alone gives 2.5 eV per atom. All of these leave out spin–orbit coupling, which lowers a free atom of W, whose shell is open. That alone would make a measured cohesive energy lower, by up to about 0.06 eV per atom."], "on_the_method": {"uncertainty_of_the_calculation": {"formation energy": "0.03 eV per atom", "cohesive energy": "0.05 eV per atom"}}}, "run_times": {"this_calculation": ["Choice of k-meshes: 8 s on 4 vCPUs (AMD EPYC).", "VASP, r²SCAN ground state, 4 runs (24 atoms): from 56 s (2 k-points) to 38 min (432 k-points) on 16 vCPUs, summing to 42 min.", "VASP, RPA@r²SCAN total energy with its ground state (24 atoms, 2 k-points, 540 eV cutoff, all bands, 360 eV response cutoff): 2.6 h on 32 vCPUs (AMD EPYC).", "VASP, RPA@r²SCAN total energy at reduced cutoffs with its ground state (24 atoms, 2 k-points, 400 eV cutoff, bands to 220 eV, 150 eV response cutoff): 5.1 min on 16 vCPUs (Intel Xeon).", "VASP, RPA@r²SCAN total energy at reduced cutoffs with its ground state, 2 runs (24 atoms, 400 eV cutoff, bands to 220 eV, 150 eV response cutoff): 12 min (6 k-points) and 34 min (12 k-points) on 32 vCPUs (AMD EPYC).", "Together these used 121 vCPU-hours."]}}